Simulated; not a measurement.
{"material": "amorphous SiO₂/largely crystalline HfO₂ with an oxide layer of 75% Ta and 25% Dy", "family": "dipole layers between amorphous silica and largely crystalline hafnia", "design": {"dopant": "Dy", "codopant": "Ta", "share": 75}, "added_cations_1e14_per_cm2": {"Dy": 1.81, "Ta": 5.44}, "method": "Learned potentials made this structure. NEP89 quenched the two films, and PET-MAD relaxed them, and then, with every mass set to 25 u, melted the middle of the stack at 5000 K, held it at 3200 K for 4.5 ps, cooled it to 1400 K in 9 ps and then to 100 K, and relaxed it. r²SCAN in our DFT code at 500 eV (PAW, Γ point, dipole correction) then relaxed it for up to 12 steps, towards 0.12 eV/Å. Atoms tagged 0 stayed where the potentials put them, and those tagged 2 moved as one body. The undoped stacks' and crystalline oxides' values were calculated beforehand in our DFT code, with the same PAW files. A threshold shift is the vacuum step of a blank, which is the same stack with a layer of HfO₂, less this stack's. The learned potential is poor for open 4f shells, so it melted Y in place of Dy, and only the DFT relaxation tells the two apart. There Dy is trivalent, with its 4f electrons held in the core, so their levels are left out of the gap.", "check_against_measurements": "This method missed its check: for six elements, differences between mean shifts were 0.32 V off, where 0.25 was allowed and predicting no change gives 0.44. That supports a large change's direction, and not its size. The other quantities are unchecked. Measured with Dy alone, in other stacks: about −0.25 V from a 1 nm cap, of which an unknown share reached the interface (Van Elshocht et al., Journal of Vacuum Science and Technology B 27, 209, 2009).", "limits": "There is no silicon channel, gate metal or fixed charge, and the layer was put at the interface by hand. The potentials have no explicit long-range electrostatics. PET-MAD's energies favour large dipoles more than r²SCAN's do, so it probably exaggerates differences between layers. The slab's free faces can set its gap. The melt's height is fixed by an assumed volume for each oxide, which the added thickness mostly repeats.", "note": "This is one small glass. Its step scatters from glass to glass by 0.6 to 1.2 V, depending on the layer, so only the mean of many is a prediction. A state's shares are as our DFT code divides it among the atoms, and another division would give other shares.", "caution": "Some of these results are doubtful; see the notes after them.", "zero_of_the_shifts": "The blank only adds HfO₂ to HfO₂, which should shift nothing, yet its vacuum step lies 0.26 ± 0.05 V from that of the stack with no layer, for an unknown cause. So the zero of these shifts is unsure by about that much, and those from the blank were mostly more negative than the measured ones. This layer's mean shift is negative from the blank and positive from the stack with no layer, so the calculation doesn't show which way it moves a threshold.", "threshold_shift_of_all_cells_V": {"mean": -0.129, "standard_error": 0.079, "cells": 127, "mean_from_the_stack_with_no_layer": 0.136}, "r2SCAN": {"vacuum_step_hafnia_less_silica_eV": -2.262, "slab_gap_eV": 3.486, "highest_filled_state_shares": {"O": 0.94, "Si": 0.03, "Hf": 0.0, "Dy": 0.02, "Ta": 0.0}, "lowest_empty_state_shares": {"O": 0.36, "Si": 0.0, "Hf": 0.1, "Dy": 0.0, "Ta": 0.54}, "threshold_shift_V": 0.848, "largest_force_left_eV_per_angstrom": 0.093, "dopants": {"Dy": {"effective_coordination_number": 3.86, "oxygen_bond_angstrom": 2.184, "share_of_its_oxygens_on_Si": 1.0, "share_of_its_oxygens_on_Hf": 0.0}, "Ta": {"effective_coordination_number": 4.75, "oxygen_bond_angstrom": 1.926, "share_of_its_oxygens_on_Si": 0.24, "share_of_its_oxygens_on_Hf": 0.6}}, "Si_O_Si_bridges": 42, "oxygens_on_one_Si": 12, "O_O_bonds": 0}, "structure_from_the_learned_potentials": {"cell_angstrom": [10.5, 10.5, 30.0], "elements": "O O O O O Si Si O Si Si Si O Si Si O O O Si O Si Si O O Si Si Si O O O O O Si O O O O O O O O Si O O O Si O O O O O O O O Si O O O Si Si O Si Si Si O Si O Si O O O O O Hf O O O Hf O Hf O O O O O O O Hf O O O Hf Hf O O O O Hf O O O O O O Hf Hf O Hf O Hf O O Hf O O Hf Hf O O Hf O Hf O Hf O Hf O Hf O O Hf O Hf O O Hf O O O O O O O Hf Hf Dy O Ta O Dy O O O Ta O Ta Ta O O O Ta O O O O O O O Ta O O", "tags": "10101100000011110010110100110001001100111010000101011100101101001011011021122222121211221221222121211111111222211122211221121112221212122121121111111111111111111111111111", "positions_angstrom": [[0.883, 7.677, 11.539], [6.463, 9.793, 5.424], [8.656, 6.202, 12.165], [7.145, 3.904, 5.805], [6.32, 5.0, 12.505], [9.422, 0.661, 9.218], [5.062, 9.721, 6.262], [4.737, 3.018, 6.348], [2.286, 0.317, 6.342], [1.471, 7.931, 7.611], [6.609, 5.971, 8.697], [3.157, 4.156, 8.078], [1.681, 6.205, 11.581], [9.5, 4.813, 11.968], [1.238, 8.12, 9.151], [6.694, 2.43, 20.723], [5.326, 6.929, 8.323], [5.747, 4.28, 6.54], [2.909, 6.041, 12.583], [3.699, 2.698, 7.538], [0.803, 8.908, 10.457], [5.026, 3.286, 11.127], [3.79, 0.089, 5.706], [5.072, 6.308, 15.854], [8.681, 3.822, 6.373], [6.807, 9.943, 8.692], [9.987, 9.849, 10.048], [3.867, 1.025, 11.306], [4.597, 8.189, 6.152], [6.177, 4.528, 8.091], [0.676, 4.201, 8.717], [4.019, 2.329, 10.336], [8.748, 3.639, 7.993], [8.982, 10.395, 5.485], [0.58, 5.02, 11.778], [6.787, 6.088, 10.256], [1.889, 9.407, 7.054], [8.011, 6.479, 7.977], [9.885, 2.064, 9.89], [7.765, 0.706, 9.191], [2.16, 4.358, 9.35], [4.516, 2.015, 8.757], [7.457, 0.638, 15.156], [9.978, 0.842, 7.701], [9.97, 1.032, 6.085], [5.452, 10.163, 7.801], [8.366, 7.775, 5.662], [2.551, 3.08, 10.302], [2.732, 6.909, 7.359], [1.921, 9.989, 10.858], [0.962, 0.732, 5.478], [9.18, 9.734, 17.35], [6.591, 10.329, 12.568], [3.267, 10.081, 11.733], [9.45, 2.54, 5.726], [2.49, 1.681, 7.215], [6.523, 7.708, 12.305], [7.912, 9.303, 6.003], [6.057, 9.084, 11.616], [6.602, 9.165, 10.081], [9.066, 6.73, 6.717], [7.069, 6.254, 11.847], [4.341, 6.862, 7.013], [4.889, 5.607, 6.108], [6.209, 0.586, 14.026], [9.337, 5.275, 6.035], [9.76, 3.576, 9.249], [4.456, 9.035, 11.41], [0.046, 7.358, 7.047], [2.3, 5.778, 10.089], [8.995, 4.385, 10.414], [7.828, 9.237, 7.637], [9.524, 9.471, 23.036], [1.437, 5.933, 20.647], [6.499, 4.252, 18.907], [0.137, 0.721, 22.756], [6.855, 7.72, 24.127], [5.704, 2.471, 24.566], [4.265, 2.469, 23.046], [2.896, 9.462, 24.508], [4.215, 0.744, 19.015], [0.452, 5.971, 24.572], [4.302, 5.651, 17.2], [5.705, 5.974, 24.566], [3.985, 4.127, 19.093], [9.192, 2.579, 20.953], [6.856, 4.221, 24.132], [2.895, 5.966, 24.52], [1.417, 9.55, 20.747], [0.137, 4.219, 22.759], [9.521, 2.471, 23.039], [2.545, 7.743, 20.472], [2.859, 0.719, 22.561], [5.384, 4.219, 22.75], [2.896, 2.461, 24.525], [3.984, 9.455, 20.826], [9.523, 5.971, 23.035], [3.983, 2.432, 20.924], [0.452, 2.468, 24.576], [9.624, 0.868, 19.241], [6.989, 1.349, 18.414], [4.254, 7.6, 15.303], [1.123, 7.804, 18.946], [5.355, 2.551, 19.236], [0.084, 6.002, 19.029], [8.843, 7.867, 15.6], [0.002, 9.477, 19.192], [5.386, 7.717, 22.741], [4.267, 5.967, 23.046], [2.862, 7.707, 22.56], [8.143, 2.475, 24.504], [7.789, 7.698, 20.46], [1.665, 2.487, 17.29], [3.967, 5.924, 20.911], [1.604, 7.716, 24.145], [1.602, 4.216, 24.152], [8.112, 4.221, 22.547], [9.348, 2.079, 16.973], [5.213, 5.893, 19.276], [8.112, 0.725, 22.547], [6.853, 0.722, 24.129], [9.231, 6.049, 20.791], [2.683, 0.67, 20.481], [8.143, 9.472, 24.497], [2.538, 4.199, 20.493], [1.488, 2.43, 20.206], [7.98, 0.847, 20.452], [2.86, 4.209, 22.568], [0.453, 9.469, 24.573], [4.269, 9.467, 23.038], [2.751, 4.222, 15.333], [1.604, 0.717, 24.147], [6.464, 7.534, 18.808], [0.14, 7.722, 22.751], [7.957, 4.233, 20.43], [5.704, 9.471, 24.559], [8.144, 5.975, 24.499], [9.226, 9.359, 20.823], [8.114, 7.719, 22.544], [2.48, 0.544, 15.524], [6.693, 5.975, 20.748], [5.382, 0.721, 22.744], [0.073, 2.59, 18.621], [5.137, 9.285, 18.861], [7.063, 2.985, 12.034], [3.875, 9.677, 17.108], [8.095, 0.748, 16.933], [9.431, 4.226, 18.939], [4.19, 4.467, 13.191], [0.133, 6.128, 17.0], [5.245, 5.148, 14.832], [5.045, 10.221, 14.705], [7.764, 8.034, 17.136], [3.971, 7.647, 19.033], [2.945, 0.915, 17.234], [3.36, 9.273, 15.063], [6.744, 9.641, 20.196], [1.638, 0.25, 18.544], [5.922, 2.113, 13.628], [0.166, 7.198, 15.482], [0.281, 6.138, 14.124], [2.89, 9.725, 13.264], [6.63, 9.524, 17.25], [8.985, 7.618, 18.712], [1.637, 8.434, 15.456], [8.945, 3.604, 12.836], [6.539, 6.815, 16.389], [2.977, 4.06, 17.073], [1.573, 4.581, 18.525], [4.196, 2.49, 17.151]]}, "structure_after_r2SCAN": {"cell_angstrom": [10.5, 10.5, 30.0], "elements": "O O O O O Si Si O Si Si Si O Si Si O O O Si O Si Si O O Si Si Si O O O O O Si O O O O O O O O Si O O O Si O O O O O O O O Si O O O Si Si O Si Si Si O Si O Si O O O O O Hf O O O Hf O Hf O O O O O O O Hf O O O Hf Hf O O O O Hf O O O O O O Hf Hf O Hf O Hf O O Hf O O Hf Hf O O Hf O Hf O Hf O Hf O Hf O O Hf O Hf O O Hf O O O O O O O Hf Hf Dy O Ta O Dy O O O Ta O Ta Ta O O O Ta O O O O O O O Ta O O", "tags": "10101100000011110010110100110001001100111010000101011100101101001011011021122222121211221221222121211111111222211122211221121112221212122121121111111111111111111111111111", "positions_angstrom": [[0.996, 7.803, 11.544], [6.463, 9.793, 5.424], [8.688, 6.36, 12.067], [7.145, 3.904, 5.805], [6.385, 5.119, 12.52], [9.417, 0.689, 9.215], [5.062, 9.721, 6.262], [4.737, 3.018, 6.348], [2.286, 0.317, 6.342], [1.471, 7.931, 7.611], [6.609, 5.971, 8.697], [3.157, 4.156, 8.078], [1.74, 6.305, 11.55], [9.53, 4.964, 11.962], [1.189, 8.127, 9.139], [6.37, 2.93, 20.621], [5.326, 6.929, 8.323], [5.747, 4.28, 6.54], [3.001, 6.12, 12.501], [3.699, 2.698, 7.538], [0.851, 8.987, 10.42], [5.09, 3.435, 11.006], [3.79, 0.089, 5.706], [4.878, 6.704, 15.745], [8.681, 3.822, 6.373], [6.807, 9.943, 8.692], [10.01, 9.911, 10.073], [3.925, 1.152, 11.311], [4.597, 8.189, 6.152], [6.177, 4.528, 8.091], [0.676, 4.201, 8.717], [4.06, 2.431, 10.312], [8.748, 3.639, 7.993], [8.982, 10.395, 5.485], [0.61, 5.169, 11.849], [6.783, 6.121, 10.257], [1.889, 9.407, 7.054], [8.011, 6.479, 7.977], [9.841, 2.1, 9.902], [7.764, 0.712, 9.185], [2.161, 4.393, 9.337], [4.516, 2.015, 8.757], [7.295, 1.005, 15.075], [9.978, 0.842, 7.701], [9.97, 1.032, 6.085], [5.452, 10.163, 7.801], [8.366, 7.775, 5.662], [2.58, 3.157, 10.329], [2.732, 6.909, 7.359], [2.013, 10.075, 10.672], [0.962, 0.732, 5.478], [8.964, 10.235, 17.288], [6.553, 10.483, 12.577], [3.249, 10.233, 11.683], [9.45, 2.54, 5.726], [2.49, 1.681, 7.215], [6.554, 7.83, 12.309], [7.912, 9.303, 6.003], [6.038, 9.205, 11.652], [6.544, 9.232, 10.107], [9.066, 6.73, 6.717], [7.092, 6.385, 11.825], [4.341, 6.862, 7.013], [4.889, 5.607, 6.108], [6.08, 0.87, 13.922], [9.337, 5.275, 6.035], [9.758, 3.604, 9.245], [4.43, 9.14, 11.546], [0.046, 7.358, 7.047], [2.273, 5.83, 10.043], [9.042, 4.449, 10.418], [7.828, 9.237, 7.637], [9.163, 9.994, 22.937], [1.112, 6.429, 20.542], [6.192, 4.763, 18.82], [-0.225, 1.244, 22.658], [6.494, 8.244, 24.028], [5.343, 2.994, 24.467], [3.903, 2.992, 22.948], [2.535, 9.986, 24.41], [3.93, 1.253, 18.918], [0.09, 6.494, 24.473], [4.065, 6.118, 17.095], [5.343, 6.497, 24.467], [3.677, 4.627, 18.995], [8.852, 3.098, 20.874], [6.495, 4.745, 24.033], [2.533, 6.489, 24.421], [1.102, 10.084, 20.669], [-0.224, 4.742, 22.661], [9.16, 2.994, 22.94], [2.22, 8.256, 20.372], [2.498, 1.242, 22.462], [5.023, 4.742, 22.652], [2.534, 2.984, 24.426], [3.662, 9.961, 20.722], [9.161, 6.494, 22.936], [3.657, 2.949, 20.828], [0.091, 2.991, 24.477], [9.357, 1.416, 19.154], [6.731, 1.868, 18.309], [4.077, 7.997, 15.174], [0.791, 8.316, 18.877], [5.056, 3.056, 19.133], [-0.241, 6.506, 18.943], [8.613, 8.415, 15.485], [-0.282, 10.014, 19.109], [5.024, 8.24, 22.642], [3.906, 6.49, 22.947], [2.5, 8.23, 22.462], [7.782, 2.998, 24.405], [7.456, 8.22, 20.358], [1.426, 2.949, 17.183], [3.633, 6.434, 20.814], [1.243, 8.239, 24.047], [1.241, 4.739, 24.053], [7.751, 4.744, 22.448], [9.111, 2.574, 16.846], [4.9, 6.404, 19.188], [7.75, 1.248, 22.448], [6.492, 1.245, 24.031], [8.899, 6.563, 20.704], [2.373, 1.188, 20.371], [7.782, 9.995, 24.398], [2.22, 4.701, 20.385], [1.177, 2.929, 20.082], [7.682, 1.366, 20.338], [2.498, 4.732, 22.469], [0.092, 9.992, 24.474], [3.908, 9.99, 22.939], [2.512, 4.692, 15.246], [1.243, 1.24, 24.049], [6.13, 8.05, 18.714], [-0.221, 8.245, 22.653], [7.637, 4.746, 20.33], [5.343, 9.994, 24.461], [7.783, 6.498, 24.4], [8.905, 9.879, 20.72], [7.753, 8.242, 22.446], [2.279, 0.962, 15.415], [6.362, 6.494, 20.655], [5.021, 1.244, 22.646], [-0.201, 3.129, 18.457], [4.838, 9.769, 18.763], [7.137, 3.153, 11.892], [3.666, 10.142, 17.018], [7.865, 1.225, 16.856], [9.124, 4.728, 18.851], [4.293, 4.566, 13.116], [-0.188, 6.633, 16.925], [5.107, 5.498, 14.786], [4.853, 10.61, 14.605], [7.518, 8.509, 17.013], [3.641, 8.144, 18.935], [2.703, 1.389, 17.123], [3.164, 9.664, 14.988], [6.436, 10.158, 20.106], [1.386, 0.714, 18.43], [5.835, 2.384, 13.45], [-0.079, 7.674, 15.395], [0.06, 6.566, 14.085], [2.685, 10.012, 13.187], [6.42, 10.018, 17.175], [8.653, 8.089, 18.619], [1.451, 8.831, 15.425], [8.933, 3.795, 12.856], [6.324, 7.247, 16.314], [2.712, 4.544, 16.973], [1.252, 5.06, 18.412], [3.943, 2.973, 17.038]]}, "notes_on_the_results": {"known_limit": "Where our DFT code holds a lanthanide's 4f shell in the core, it uses pslibrary's PAW files with an added f projector. That projector was set by agreement with VASP, so a repeat in VASP isn't wholly independent. "}, "run_times": ["melt and quench of 2 cells with the learned potential PET-MAD, 64 runs (170 atoms): 2,599 to 6,915 s each on 4 vCPUs (AMD EPYC, Intel Xeon).", "r²SCAN relaxation in our DFT code, 128 runs (170 atoms): 125 to 1,267 s each on 16 vCPUs (AMD EPYC, Intel Xeon).", "HSE06 single point in our DFT code, 4 runs (170 atoms): 543 to 1,200 s each on 16 vCPUs (AMD EPYC, Intel Xeon)."]}